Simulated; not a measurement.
{"formula": "AlVO4", "space_group": "Cmcm", "property": "dielectric response", "method": {"name": "r²SCAN perturbation theory, at 0 K", "program": "dft", "known_error": "In our tests against measurements, in r²SCAN, electronic permittivities under 5, in transition metals' compounds, were typically 10% off (4 crystals), and static ones under 20 were 4% off (85, mostly measured at room temperature)."}, "notes": ["The indices and the reflectance, at normal incidence, hold well below the gap and above the vibrations, and the polarisability is by Clausius and Mossotti's relation. A single permittivity is a mean over directions, and the single index and the reflectance follow from the mean electronic permittivity. The principal indices are listed lowest first, and the birefringence is their spread.", "Tensors have x along a and y in the plane of a and b, and a Born tensor is that of the atom at its site's listed position, with a row for each direction of the field. An element's sites are numbered in the structure's order.", "The listed frequencies are harmonic, at Γ and transverse, with each degenerate set given once. Stability away from Γ wasn't calculated.", "The remaining notes are on the crystal's structure and ground state.", "In our tests on thirteen oxides of pentavalent V, the gap in r²SCAN was from 13% narrower than the measured one to 30% wider, and more often wider."], "caution": "The crystal's structure or ground state is in some doubt; see the notes after the results.", "values": {"static_permittivity": 9.13, "electronic_permittivity": 3.85, "ionic_permittivity": 5.28, "refractive_index": 1.96, "principal_refractive_indices": [1.918, 1.964, 2.006], "birefringence": 0.088, "reflectance_below_the_gap": 0.106, "electronic_polarisability_Å3_per_formula_unit": 7.51, "static_permittivity_tensor": [[11.1, 0, 0], [0, 8.64, 0], [0, 0, 7.62]], "electronic_permittivity_tensor": [[4.02, 0, 0], [0, 3.86, 0], [0, 0, 3.68]], "born_charges_e": [{"site": "Al", "mean": 3.67, "tensor": [[4.03, 0, 0], [0, 3.78, -1.33], [0, 1.09, 3.21]]}, {"site": "V", "mean": 3.56, "tensor": [[3.77, 0, 0], [0, 3.49, 0], [0, 0, 3.43]]}, {"site": "O1", "mean": -1.53, "tensor": [[-0.83, 0, 0], [0, -1.97, -0.74], [0, -1.23, -1.81]]}, {"site": "O2", "mean": -2.08, "tensor": [[-3.07, 0.99, 0], [1.01, -1.67, 0], [0, 0, -1.51]]}], "infrared_active_frequencies_cm-1": [243, 265, 289, 349, 388, 424, 436, 462, 473, 501, 536, 689, 792, 920, 989], "permittivity_that_each_adds": [0.25, 0.07, 0.21, 0.09, 0.23, 0.56, 1.52, 0.24, 0.51, 0.54, 0.02, 0.54, 0.13, 0.24, 0.12], "other_optical_frequencies_cm-1": [190, 214, 249, 252, 255, 308, 310, 380, 410, 413, 438, 447, 487, 494, 660, 783, 964, 971], "highest_polar_longitudinal_frequency_cm-1": 1060}, "structure": {"cell": {"a": 5.497, "b": 8.067, "c": 5.822}, "sites": [["Al", "4a", 0, 0, 0], ["V", "4c", 0, 0.3578, 0.25], ["O", "8f", 0, 0.2334, 0.0257], ["O", "8g", 0.2286, 0.9807, 0.25]], "relaxed_in": "r²SCAN", "starting_structure": "a calculated one from the Alexandria database"}, "ground_state": {"method": "r²SCAN", "program": "dft", "energy_above_hull_meV_per_atom": 21, "magnetic_order": "none"}, "notes_on_the_results": {"notes": ["Of the 5.28 that the ions add to the mean permittivity, 1.52 comes from the vibration at 436 cm⁻¹ (kinetic energy 69% Al and 28% O), 0.56 from that at 424 cm⁻¹ (66% O, 21% V and 13% Al) and 0.54 from that at 689 cm⁻¹ (60% O and 37% V). The lowest vibration that adds 0.1 or more is at 243 cm⁻¹ (58% O and 42% Al), and adds 0.25. The polar vibrations' mean frequency, weighted by what each adds and taken over inverse squares, is 430 cm⁻¹.", "The lowest optical vibration's kinetic energy is 51% O and 49% V, and the highest one's 84% O and 14% V.", "The structure's symmetry forbids piezoelectricity.", "The remaining notes are on the crystal's structure and ground state.", "The crystal lies 21 meV per atom above another structure of this formula, one from the Materials Project in space group P-1."]}, "run_times": {"this_property": ["r²SCAN DFPT Γ-point phonons, permittivity and Born charges with their ground state (12 atoms, 72 k-points, further k-points of its own for the field's response): 15 s on 16 vCPUs (Intel Xeon)."]}}